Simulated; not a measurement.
{"formula": "K4Sr2SnP4", "space_group": "Cc", "property": "relaxed structure and formation energy", "method": {"name": "r²SCAN+rVV10", "program": "dft"}, "notes": ["A learned potential took the relaxation's first steps, and DFT finished it. No distortion of lower symmetry was looked for, except any that an order of spins or orbitals brings, so the crystal may be unstable against one.", "The values with spin–orbit coupling rest on a further run, with no atom moved. All the others leave it out.", "The hull is built from a list of measured and predicted phases of these elements, in the same method. Most of those were relaxed by a learned potential and then loosely by DFT, which in a few left the potential's cell as it was.", "A label such as K1 counts that element's sites, in the structure's order.", "Our list of phases has no other structure of this formula, so none was compared.", "The gap in r²SCAN+rVV10 is typically 20 to 30% too narrow, by our tests."], "values": {"formation_energy_eV_per_atom": -0.782, "energy_above_hull_meV_per_atom": 0, "cohesive_energy_eV_per_atom": 3.08, "band_gap_eV": 1.12, "gap_is_direct": true, "least_direct_gap_eV": 1.12, "density_g_per_cm3": 2.86, "volume_Å3_per_atom": 30.35, "magnetic_order": "none", "formation_energy_with_spin_orbit_eV_per_atom": -0.781, "band_gap_with_spin_orbit_eV": 1.12, "least_direct_gap_with_spin_orbit_eV": 1.12, "dimensions_of_bonding": 3, "is_polar": true, "nearest_neighbours_Å": {"Sn–P": 2.51, "Sr–P": 3.07, "K–P": 3.13}, "neighbours": {"K1 and K3": "4 P at 3.13 to 3.41 Å [KP₄, with angles of 77 to 147°]", "K2": "6 P at 3.27 to 3.69 Å, 4 K at 3.49 to 3.75 Å and 1 Sn at 3.53 Å [KP₆ octahedron, uneven bonds, angles 68 to 104°]", "K4": "4 P at 3.23 to 3.45 Å [KP₄, with angles of 78 to 140°]", "Sr1": "5 P at 3.08 to 3.45 Å [SrP₅ square pyramid]", "Sr2": "6 P at 3.07 to 3.62 Å and 1 Sn at 3.46 Å [SrP₆ octahedron, uneven bonds, angles 72 to 101°]", "Sn": "4 P (1 at 2.51, 2 at 2.54 and 1 at 2.56 Å) [SnP₄ tetrahedron]", "P1": "1 Sn at 2.54 Å, 4 K at 3.14 to 3.35 Å and 3 Sr (1 at 3.16, 1 at 3.36 and 1 at 3.45 Å)", "P2": "1 Sn at 2.54 Å, 3 Sr (1 at 3.07, 1 at 3.08 and 1 at 3.45 Å) and 4 K (3 at 3.15 to 3.29 and 1 at 3.69 Å)", "P3": "1 Sn at 2.56 Å, 3 Sr (1 at 3.12, 1 at 3.18 and 1 at 3.62 Å) and 5 K at 3.28 to 3.69 Å", "P4": "1 Sn at 2.51 Å, 5 K at 3.13 to 3.56 Å and 2 Sr at 3.16 and 3.33 Å"}, "shortest_distances_of_other_pairs_Å": {"K–Sr": 3.67, "Sr–Sr": 3.86}, "lowest_mixture_of_other_formulas": [{"formula": "K5SnP3", "space_group": "P2_1/c", "share_of_atoms": 0.614, "formation_energy_eV_per_atom": -0.513, "structure_is_by_analogy": true}, {"formula": "Sr5P4", "space_group": "Cmce", "share_of_atoms": 0.204, "formation_energy_eV_per_atom": -1.302, "structure_is_by_analogy": true}, {"formula": "SrP", "space_group": "P-62m", "share_of_atoms": 0.136, "formation_energy_eV_per_atom": -1.258, "structure_is_from": "the Materials Project"}, {"formula": "KSn", "space_group": "I4_1/acd", "share_of_atoms": 0.045, "formation_energy_eV_per_atom": -0.38, "structure_is_from": "the Materials Project"}], "energy_above_that_mixture_meV_per_atom": -11}, "structure": {"cell": {"a": 10.172, "b": 17.504, "c": 7.516, "beta": 93.62}, "sites": [["K", "4a", 0, 0.0716, 0], ["K", "4a", 0.0144, 0.2649, 0.8516], ["K", "4a", 0.0907, 0.4269, 0.5687], ["K", "4a", 0.297, 0.3541, 0.0408], ["Sr", "4a", 0.097, 0.233, 0.3435], ["Sr", "4a", 0.3037, 0.0254, 0.3562], ["Sn", "4a", 0.2995, 0.1654, 0.7382], ["P", "4a", 0.0043, 0.4055, 0.152], ["P", "4a", 0.1014, 0.0942, 0.5967], ["P", "4a", 0.2896, 0.1575, 0.0773], ["P", "4a", 0.3064, 0.3008, 0.6288]], "relaxed_in": "r²SCAN+rVV10", "before_relaxation": {"source": "a guess, made by putting other elements into another crystal's structure, and relaxing or resizing it with learned potentials", "space_group": "Cc", "cell": {"a": 10.26, "b": 17.612, "c": 7.537, "beta": 93.54}, "sites": [["K", "4a", 0, 0.0713, 0], ["K", "4a", 0.0109, 0.2658, 0.8458], ["K", "4a", 0.0903, 0.4276, 0.568], ["K", "4a", 0.2967, 0.355, 0.0399], ["Sr", "4a", 0.0972, 0.2328, 0.3383], ["Sr", "4a", 0.3025, 0.0256, 0.3526], ["Sn", "4a", 0.2981, 0.1659, 0.7348], ["P", "4a", 0.0014, 0.405, 0.1492], ["P", "4a", 0.102, 0.0949, 0.5931], ["P", "4a", 0.2872, 0.1568, 0.0733], ["P", "4a", 0.3054, 0.3006, 0.6258]]}}, "notes_on_the_results": {"notes": ["Through its 5 P, Sr1 shares edges with 1 Sr and 2 Sn, and corners with 6 Sr (Sr–P–Sr 121 to 144°) and 1 Sn. Through its 6 P, Sr2 shares faces with 2 Sr and 1 Sn, edges with 1 Sr and 1 Sn, and corners with 4 Sr (Sr–P–Sr 121 to 144°) and 1 Sn. Through its 4 P, Sn shares a face with 1 Sr, edges with 3 Sr, and corners with 2 Sr. That count leaves out K.", "The formation energy is relative to bcc K, fcc Sr (ferromagnetic in r²SCAN+rVV10, unlike the real metal; the moments lower that metal by about 8 meV per Sr atom), grey Sn and black P (measured enthalpies usually start from red P or else from white P, which lies higher).", "The relaxed crystal is itself among the listed phases, one built by analogy with a form of K₄Ba₂SnP₄.", "No moments survive from a start with parallel spins.", "The band gap is direct, at Γ."], "on_the_method": {"known_error": "On compounds with a large volume per atom in our tests, it missed measured formation enthalpies by 0.06 eV per atom and volumes by 1.7% on average. Its competing phases and elements may have used any of our builds. Put on one zero, their energies agreed within 0.13 meV per atom in nine of ten, but about one magnetic run in fifty ended in another state."}}, "run_times": {"relaxation_and_ground_state": ["The learned potential PET-MAD, first guess at the structure, which DFT may not use (22 atoms): 11 s on 4 vCPUs (AMD EPYC).", "r²SCAN+rVV10 single point, 2 runs (22 atoms): 10 s (72 k-points) and 16 s (16 k-points, spin-polarised) on 16 vCPUs.", "r²SCAN+rVV10 single point (22 atoms, 12 k-points): 30 s on 4 vCPUs (Intel Xeon).", "r²SCAN+rVV10 relaxation (22 atoms, 16 k-points, 5 steps): 23 s on 16 vCPUs (Intel Xeon).", "r²SCAN+rVV10 single point with band energies, 2 runs (22 atoms, 16 k-points): 16 s (bands at 5 k-points) and 37 s (bands at 42 k-points) on 16 vCPUs (Intel Xeon).", "r²SCAN+rVV10+SOC single point with band energies (22 atoms, 12 k-points, bands at 11 k-points): 37 s on 16 vCPUs (Intel Xeon).", "Together these used 40 vCPU-minutes."]}}